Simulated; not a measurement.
{"formula": "NaScO2", "space_group": "R-3m", "property": "infrared spectrum", "method": {"name": "r²SCAN, from the harmonic vibrations at Γ and the Born charges", "program": "dft", "known_error": "In our tests of r²SCAN on 200 measured infrared and Raman lines of 41 crystals, half of the frequencies were within 1.6% and nine in ten within 7%, soft ones worst, but no intensity was compared with a measurement."}, "notes": ["By symmetry, the optical modes are A1g + Eg, seen in Raman spectra alone; and 2A2u + 2Eu, seen in infrared spectra alone.", "Only a few kinds of bond are examined in naming a mode's motion, so it may also stretch others.", "The lines are at their harmonic, transverse frequencies. Stability away from Γ wasn't calculated. Intensities are areas, averaged over directions and for a mole of the formula as it's written. A relative one has the largest as 100, and is null where symmetry forbids the line. Brackets give the direction of the field that is absorbed. Only the main shares of the kinetic energy are given.", "The remaining notes are on the crystal's structure and ground state.", "The gap in r²SCAN is typically 20 to 30% too narrow, by our tests."], "caution": "The crystal's structure or ground state is in some doubt; see the notes after the results.", "values": {"infrared_active_lines": 4, "strongest_line_cm-1": 304, "its_intensity_km_per_mol": 2441, "total_intensity_km_per_mol": 2970, "highest_polar_longitudinal_frequency_cm-1": 659, "lines": [{"frequency_cm-1": 172, "symmetry": "Eu (⊥ c)", "relative_intensity": 0, "raman_active": false, "kinetic_energy": "Na 74%, Sc 24%"}, {"frequency_cm-1": 281, "symmetry": "A2u (∥ c)", "relative_intensity": 9, "raman_active": false, "kinetic_energy": "Na 72%, O 25%"}, {"frequency_cm-1": 304, "symmetry": "Eu (⊥ c)", "relative_intensity": 100, "raman_active": false, "kinetic_energy": "O 66%, Sc 31%", "motion": "stretches Sc–O"}, {"frequency_cm-1": 388, "symmetry": "Eg", "relative_intensity": null, "raman_active": true, "kinetic_energy": "O 100%", "motion": "stretches Sc–O"}, {"frequency_cm-1": 501, "symmetry": "A2u (∥ c)", "relative_intensity": 12, "raman_active": false, "kinetic_energy": "Sc 52%, O 43%", "motion": "stretches Sc–O"}, {"frequency_cm-1": 542, "symmetry": "A1g", "relative_intensity": null, "raman_active": true, "kinetic_energy": "O 100%"}]}, "structure": {"cell": {"a": 3.156, "c": 16.187}, "sites": [["Na", "3a", 0, 0, 0], ["Sc", "3b", 0, 0, 0.5], ["O", "6c", 0, 0, 0.2349]], "relaxed_in": "r²SCAN", "starting_structure": "a measured one from the Crystallography Open Database"}, "ground_state": {"method": "r²SCAN", "program": "dft", "energy_above_hull_meV_per_atom": 0, "magnetic_order": "none"}, "notes_on_the_results": {"notes": ["The Born charges, as means over directions and each element's atoms, are 1.10 for Na, 3.47 for Sc and −2.28 for O. A line's dipole needn't follow from the mean Born charges, since their principal values run from 2.06 to 4.18 for Sc and from −2.57 to −1.71 for O.", "The remaining notes are on the crystal's structure and ground state.", "Learned potentials relaxed some other structures of this formula and put them higher, and DFT didn't calculate them, so one may still be lower."]}, "run_times": {"this_property": ["r²SCAN DFPT Γ-point phonons, permittivity and Born charges with their ground state (4 atoms, 196 k-points, further k-points of its own for the field's response): 7 s on 4 vCPUs (Intel Xeon 6975P-C)."]}}